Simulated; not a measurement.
{"material": "amorphous SiO₂/largely crystalline HfO₂ with an oxide layer of 50% Ac and 50% Hg", "family": "dipole layers between amorphous silica and largely crystalline hafnia", "design": {"dopant": "Hg", "codopant": "Ac", "share": 50}, "added_cations_1e14_per_cm2": {"Ac": 3.63, "Hg": 3.63}, "method": "Learned potentials made this structure. NEP89 quenched the two films, and PET-MAD relaxed them, and then, with every mass set to 25 u, melted the middle of the stack at 5000 K, held it at 3200 K for 4.5 ps, cooled it to 1400 K in 9 ps and then to 100 K, and relaxed it. r²SCAN at 500 eV (PAW, Γ point, dipole correction) then relaxed it for up to 12 steps, towards 0.12 eV/Å. Atoms tagged 0 stayed where the potentials put them, and those tagged 2 moved as one body. The undoped stacks' and crystalline oxides' values were calculated beforehand in the DFT code, with the same PAW files. A threshold shift is the vacuum step of a blank, which is the same stack with a layer of HfO₂, less this stack's.", "check_against_measurements": "This method missed its check: for six elements, differences between mean shifts were 0.32 V off, where 0.25 was allowed and predicting no change gives 0.44. That supports a large change's direction, and not its size. The other quantities are unchecked. No measured shift was compared for Ac. No measured shift was compared for Hg.", "limits": "There is no silicon channel, gate metal or fixed charge, and the layer was put at the interface by hand. The potentials have no explicit long-range electrostatics. PET-MAD's energies favour large dipoles more than r²SCAN's do, so it probably exaggerates differences between layers. The slab's free faces can set its gap. The melt's height is fixed by an assumed volume for each oxide, which the added thickness mostly repeats.", "note": "This is one small glass. Its step scatters from glass to glass by 0.6 to 1.2 V, depending on the layer, so only the mean of many is a prediction. A state's shares are as the DFT code divides it among the atoms, and another division would give other shares.", "zero_of_the_shifts": "The blank only adds HfO₂ to HfO₂, which should shift nothing, yet its vacuum step lies 0.26 ± 0.05 V from that of the stack with no layer, for an unknown cause. So the zero of these shifts is unsure by about that much, and those from the blank were mostly more negative than the measured ones.", "r2SCAN": {"vacuum_step_hafnia_less_silica_eV": -1.645, "slab_gap_eV": 2.383, "highest_filled_state_shares": {"O": 0.89, "Si": 0.01, "Hf": 0.01, "Hg": 0.07, "Ac": 0.02}, "lowest_empty_state_shares": {"O": 0.5, "Si": 0.02, "Hf": 0.03, "Hg": 0.42, "Ac": 0.03}, "threshold_shift_V": -0.358, "largest_force_left_eV_per_angstrom": 0.621, "dopants": {"Ac": {"effective_coordination_number": 6.35, "oxygen_bond_angstrom": 2.568, "share_of_its_oxygens_on_Si": 0.45, "share_of_its_oxygens_on_Hf": 0.64}, "Hg": {"effective_coordination_number": 2.18, "oxygen_bond_angstrom": 2.078, "share_of_its_oxygens_on_Si": 0.56, "share_of_its_oxygens_on_Hf": 0.44}}, "Si_O_Si_bridges": 42, "oxygens_on_one_Si": 13, "O_O_bonds": 0}, "structure_from_the_learned_potentials": {"cell_angstrom": [10.5, 10.5, 30.0], "elements": "O O Si O Si Si Si O O O O Si O O O O O O O Si O Si O Si O Si Si O O Si O Si O O O O O Si O O Si O Si Si O O Si O O O O Si Si O O O Si O Si O O O O O O O O Si O Si Si O Hf O O Hf O Hf O O Hf O Hf O O O O O Hf Hf O O Hf O O O O Hf O O Hf O O O O O O O Hf Hf O O O O Hf O Hf O Hf Hf O O Hf Hf Hf O O Hf O O Hf O Hf O O O O Hf O Hf O O O O O Hg Ac O Hg O O O O Ac O O Hg O Hg Ac Ac O", "tags": "011100011011011010010101011011011011110001000101111110110001100010011101221111111222212112211211212112111122122121222221122211212222211122112121111111111111111111", "positions_angstrom": [[1.367, 3.552, 9.131], [1.343, 5.412, 10.941], [6.777, 5.046, 9.664], [5.616, 6.182, 15.189], [2.68, 0.043, 7.336], [1.785, 3.06, 7.634], [7.221, 2.867, 6.02], [0.651, 1.448, 13.917], [9.021, 9.779, 11.079], [1.906, 1.447, 7.568], [6.52, 8.933, 11.315], [5.55, 7.609, 11.287], [5.672, 4.278, 8.723], [10.442, 9.386, 14.415], [5.31, 7.253, 12.838], [3.459, 10.0, 8.682], [1.457, 3.946, 14.436], [0.466, 3.497, 6.709], [2.461, 7.602, 8.661], [1.524, 2.694, 13.384], [6.526, 1.433, 5.618], [1.123, 8.395, 13.73], [8.234, 2.994, 7.372], [7.499, 10.08, 10.667], [9.153, 5.465, 6.642], [6.402, 6.894, 14.005], [7.018, 2.679, 11.666], [6.089, 9.77, 6.852], [7.225, 1.133, 11.145], [4.192, 10.029, 16.162], [8.081, 5.749, 8.96], [10.374, 8.907, 10.91], [1.029, 2.998, 11.846], [5.876, 3.805, 6.232], [8.972, 4.52, 14.946], [2.739, 8.689, 13.783], [6.084, 6.264, 10.525], [1.76, 3.873, 10.672], [10.291, 7.312, 7.955], [7.688, 7.738, 7.43], [4.943, 3.433, 7.543], [8.601, 0.647, 14.299], [8.811, 6.591, 7.763], [9.366, 3.856, 6.489], [3.839, 0.305, 6.188], [4.054, 8.11, 10.767], [5.399, 0.698, 6.584], [3.349, 3.557, 10.856], [9.988, 7.306, 10.912], [7.459, 5.892, 13.282], [8.057, 9.293, 16.836], [0.195, 6.159, 11.823], [8.497, 4.653, 13.381], [5.242, 8.067, 8.642], [7.337, 3.814, 10.552], [9.659, 5.034, 12.331], [3.756, 8.474, 9.214], [8.5, 3.417, 5.1], [6.584, 8.789, 8.02], [3.99, 0.938, 11.184], [0.884, 9.17, 12.125], [1.533, 9.385, 7.039], [3.312, 3.668, 7.333], [7.314, 9.8, 9.068], [2.848, 0.365, 16.301], [0.505, 9.265, 9.432], [5.182, 1.82, 7.775], [10.17, 0.449, 14.763], [7.917, 3.178, 12.938], [3.995, 2.403, 11.835], [1.046, 8.33, 8.218], [3.126, 2.384, 13.23], [8.384, 9.582, 23.366], [4.886, 0.518, 24.893], [3.37, 6.331, 20.161], [7.177, 10.229, 15.298], [1.33, 9.382, 21.284], [4.783, 5.144, 19.318], [8.39, 9.486, 21.295], [4.917, 9.102, 21.16], [10.274, 2.916, 20.557], [10.131, 5.45, 23.084], [1.379, 4.331, 23.37], [3.134, 0.194, 23.081], [3.132, 5.442, 23.075], [1.217, 7.635, 15.319], [10.134, 0.199, 23.073], [6.573, 4.03, 19.178], [1.552, 5.266, 19.296], [6.634, 6.918, 24.466], [1.382, 0.516, 24.894], [1.352, 1.638, 20.686], [4.912, 0.073, 19.479], [1.379, 2.958, 24.844], [1.365, 5.963, 17.449], [8.599, 6.989, 20.663], [4.878, 2.96, 24.848], [8.136, 5.386, 19.499], [3.131, 2.916, 22.888], [9.896, 9.294, 18.846], [6.471, 2.728, 20.788], [8.381, 5.77, 24.9], [7.098, 8.238, 14.638], [8.242, 6.208, 17.727], [5.499, 2.864, 12.181], [5.233, 10.241, 17.444], [10.132, 8.173, 22.887], [6.632, 8.171, 22.883], [6.848, 8.183, 20.819], [10.133, 6.92, 24.472], [4.883, 5.768, 24.889], [7.48, 1.29, 16.788], [10.134, 2.923, 22.886], [8.308, 3.783, 21.183], [3.134, 6.915, 24.463], [3.133, 8.167, 22.879], [10.134, 1.666, 24.468], [6.634, 0.199, 23.076], [6.634, 1.664, 24.471], [3.11, 2.587, 20.722], [0.97, 3.046, 18.346], [8.384, 0.516, 24.894], [1.383, 9.581, 23.365], [3.133, 1.665, 24.472], [10.106, 8.455, 20.678], [4.841, 1.465, 21.15], [8.382, 8.212, 24.839], [2.892, 8.163, 20.693], [4.882, 8.21, 24.837], [8.385, 2.958, 24.841], [4.882, 4.327, 23.369], [6.634, 5.446, 23.078], [8.383, 4.333, 23.371], [6.72, 1.218, 19.495], [3.175, 3.964, 19.202], [6.235, 6.585, 19.76], [1.385, 8.21, 24.838], [4.884, 9.581, 23.365], [9.388, 1.524, 19.408], [8.182, 0.23, 18.44], [1.385, 5.769, 24.895], [10.324, 0.728, 16.346], [6.628, 2.92, 22.89], [1.446, 4.15, 21.206], [5.227, 10.484, 14.935], [4.501, 2.898, 16.272], [3.102, 6.293, 15.511], [4.912, 4.056, 21.228], [1.041, 3.459, 16.388], [1.017, 7.14, 20.07], [3.537, 1.435, 19.052], [4.457, 5.873, 17.557], [3.27, 9.269, 19.155], [6.106, 7.59, 17.233], [6.802, 9.246, 19.173], [10.028, 4.731, 19.508], [8.173, 2.965, 15.945], [4.048, 8.403, 16.189], [3.416, 10.055, 12.517], [10.027, 7.605, 16.834], [1.445, 0.563, 18.235], [0.817, 6.859, 13.121]]}, "structure_after_r2SCAN": {"cell_angstrom": [10.5, 10.5, 30.0], "elements": "O O Si O Si Si Si O O O O Si O O O O O O O Si O Si O Si O Si Si O O Si O Si O O O O O Si O O Si O Si Si O O Si O O O O Si Si O O O Si O Si O O O O O O O O Si O Si Si O Hf O O Hf O Hf O O Hf O Hf O O O O O Hf Hf O O Hf O O O O Hf O O Hf O O O O O O O Hf Hf O O O O Hf O Hf O Hf Hf O O Hf Hf Hf O O Hf O O Hf O Hf O O O O Hf O Hf O O O O O Hg Ac O Hg O O O O Ac O O Hg O Hg Ac Ac O", "tags": "011100011011011010010101011011011011110001000101111110110001100010011101221111111222212112211211212112111122122121222221122211212222211122112121111111111111111111", "positions_angstrom": [[1.367, 3.552, 9.131], [1.354, 5.346, 10.999], [6.784, 5.031, 9.658], [5.384, 6.025, 15.11], [2.68, 0.043, 7.336], [1.785, 3.06, 7.634], [7.221, 2.867, 6.02], [0.614, 1.288, 13.774], [9.029, 9.712, 11.092], [1.906, 1.447, 7.568], [6.53, 8.894, 11.32], [5.548, 7.585, 11.263], [5.672, 4.278, 8.723], [10.287, 9.264, 14.216], [5.289, 7.179, 12.801], [3.459, 10.0, 8.682], [1.334, 3.775, 14.422], [0.466, 3.497, 6.709], [2.461, 7.602, 8.661], [1.474, 2.57, 13.315], [6.526, 1.433, 5.618], [1.082, 8.369, 13.721], [8.234, 2.994, 7.372], [7.513, 10.037, 10.663], [9.153, 5.465, 6.642], [6.3, 6.689, 13.977], [7.025, 2.622, 11.635], [6.089, 9.77, 6.852], [7.226, 1.086, 11.11], [4.285, 9.863, 16.166], [8.081, 5.749, 8.96], [10.393, 8.858, 10.905], [1.002, 2.911, 11.789], [5.876, 3.805, 6.232], [8.89, 4.292, 15.004], [2.676, 8.726, 13.88], [6.077, 6.246, 10.506], [1.769, 3.821, 10.666], [10.291, 7.312, 7.955], [7.688, 7.738, 7.43], [4.943, 3.433, 7.543], [8.527, 0.527, 14.27], [8.811, 6.591, 7.763], [9.366, 3.856, 6.489], [3.839, 0.305, 6.188], [4.052, 8.109, 10.768], [5.399, 0.698, 6.584], [3.354, 3.505, 10.866], [10.009, 7.25, 10.966], [7.322, 5.616, 13.326], [7.936, 8.904, 16.872], [0.219, 6.103, 11.874], [8.479, 4.488, 13.424], [5.242, 8.067, 8.642], [7.332, 3.797, 10.557], [9.669, 5.036, 12.48], [3.756, 8.474, 9.214], [8.5, 3.417, 5.1], [6.584, 8.789, 8.02], [3.988, 0.879, 11.195], [0.955, 9.088, 12.08], [1.533, 9.385, 7.039], [3.312, 3.668, 7.333], [7.314, 9.8, 9.068], [3.119, 0.517, 16.271], [0.505, 9.265, 9.432], [5.182, 1.82, 7.775], [10.118, 0.312, 14.626], [7.99, 3.03, 12.886], [4.005, 2.346, 11.833], [1.046, 8.33, 8.218], [3.096, 2.342, 13.216], [8.197, 9.093, 23.334], [4.699, 0.029, 24.861], [3.25, 5.984, 19.785], [7.232, 9.934, 15.288], [1.143, 8.895, 21.24], [4.647, 4.585, 19.284], [8.188, 8.981, 21.249], [4.718, 8.6, 21.128], [10.091, 2.493, 20.529], [9.944, 4.961, 23.052], [1.192, 3.842, 23.338], [2.947, -0.295, 23.049], [2.945, 4.952, 23.043], [1.085, 7.629, 15.351], [9.947, -0.29, 23.041], [6.434, 3.494, 19.161], [1.373, 4.816, 19.192], [6.447, 6.428, 24.434], [1.195, 0.027, 24.862], [1.179, 1.184, 20.617], [4.751, -0.37, 19.516], [1.192, 2.469, 24.812], [1.3, 5.556, 17.339], [8.391, 6.488, 20.628], [4.692, 2.471, 24.816], [7.954, 4.906, 19.439], [2.944, 2.427, 22.856], [9.721, 8.87, 18.861], [6.317, 2.245, 20.794], [8.194, 5.281, 24.868], [7.098, 7.934, 14.668], [8.039, 5.791, 17.703], [5.512, 2.803, 12.189], [5.248, 10.001, 17.491], [9.945, 7.684, 22.855], [6.446, 7.682, 22.851], [6.654, 7.663, 20.792], [9.946, 6.431, 24.44], [4.696, 5.279, 24.857], [7.515, 0.945, 16.823], [9.947, 2.434, 22.854], [8.143, 3.305, 21.156], [2.947, 6.426, 24.431], [2.946, 7.678, 22.847], [9.948, 1.177, 24.436], [6.448, -0.29, 23.044], [6.447, 1.175, 24.439], [2.908, 2.138, 20.737], [0.807, 2.695, 18.288], [8.197, 0.028, 24.862], [1.196, 9.092, 23.333], [2.946, 1.176, 24.44], [9.925, 7.957, 20.677], [4.641, 0.995, 21.141], [8.196, 7.723, 24.807], [2.718, 7.72, 20.636], [4.695, 7.72, 24.805], [8.198, 2.469, 24.81], [4.696, 3.838, 23.337], [6.447, 4.957, 23.046], [8.196, 3.844, 23.339], [6.597, 0.708, 19.595], [2.967, 3.512, 19.247], [6.02, 6.09, 19.632], [1.198, 7.721, 24.806], [4.697, 9.092, 23.333], [9.273, 1.088, 19.352], [8.01, -0.236, 18.5], [1.198, 5.28, 24.863], [10.381, 0.547, 16.196], [6.441, 2.43, 22.858], [1.26, 3.7, 21.16], [5.315, 10.256, 14.939], [3.876, 2.503, 16.853], [2.874, 6.157, 15.245], [4.741, 3.611, 21.161], [0.799, 3.176, 16.325], [0.83, 6.661, 20.018], [3.429, 1.056, 18.983], [4.455, 4.536, 17.242], [3.068, 8.907, 19.143], [5.971, 7.208, 17.208], [6.589, 8.743, 19.171], [9.844, 4.307, 19.467], [8.177, 2.649, 15.969], [3.925, 8.272, 16.22], [3.396, 10.019, 12.548], [9.886, 7.194, 16.846], [1.207, 0.174, 18.269], [0.956, 6.787, 13.139]]}, "run_times": ["melt and quench of 2 cells with the learned potential PET-MAD, 64 runs (162 atoms): 2,187 to 12,971 s each on 4 vCPUs (AMD EPYC, Intel Xeon).", "r²SCAN relaxation, 117 runs (162 atoms): 395 to 4,771 s each on 16 vCPUs (AMD EPYC, Intel Xeon).", "HSE06 single point (162 atoms): 1,364 s on 16 vCPUs (AMD EPYC)."]}